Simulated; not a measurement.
{"material": "BaGeO₃/Sr₀.₅Pb₀.₅Sn₀.₅Ti₀.₅O₃ on Sr₀.₅Pb₀.₅Sn₀.₅Ti₀.₅O₃(001)", "family": "junctions of perovskite oxides", "design": {"substrate": "Sr0.5Pb0.5Sn0.5Ti0.5O3", "face": "001", "first": "BaGeO3", "second": "Sr0.5Pb0.5Sn0.5Ti0.5O3"}, "method": "PAW at 520 eV. Each layer is relaxed in r²SCAN as a strained bulk crystal. Its band edges are those of a dielectric-dependent hybrid, which is PBE0 with its share of exact exchange set once to the inverse of the layer's electronic permittivity in r²SCAN. r²SCAN adds the shifts from a finer k-mesh and from spin–orbit coupling. The potentials at the atoms of an r²SCAN superlattice line up the two layers, whose middles are held while the interfaces relax, and the barriers are the mean of its two interfaces'.", "check_against_measurements": {"summary": "The barrier for holes was compared with five measured junctions (Schafranek et al., 2011; Treske et al., 2015; Baniecki et al., 2017; Kim et al., 2019; Hoffmann et al., 2026), which are too few for a verdict. Two of the five are photoemission values that their authors think 0.3 and 0.4 eV too small, and two more junctions were left out since laboratories disagree. Its mean error was 0.58 eV in a value, more than the measured values' mean size of 0.34 eV, and 0.43 eV in a change between two junctions, which beats predicting no change (0.73 eV) only through one of the five. Two barriers calculated as 1.1 eV were measured as 0.16 and 0.30 eV, and one calculated as −0.54 eV as 0.15 eV. HSE06, which hadn't been chosen beforehand, did better on the same five, with 0.37 eV in a value and 0.16 eV in a change. The barrier for electrons did worse than predicting no change, with a mean error of 1.2 eV on six junctions, whose values were derived from valence offsets and gaps, or from tunnelling fits that their authors call underestimates (Kim et al., 2017 and 2019; Cho et al., 2021). Alloys and the gaps are unchecked.", "properties": {"barrier for holes": {"bar": "missed, with too few cases, an error in a change of 0.43 eV, against a bar of 0.35 and 0.73 for predicting no change, and an error in a value of 0.58 eV, against a bar of 0.17", "least_change_taken_as_resolved": "0.75 eV"}}, "failed": {"barrier for electrons": "an error in a change of 0.83 eV, against a bar of 0.13 and 0.27 for predicting no change"}}, "no_result": "A layer has next to no gap in r²SCAN, so it has no permittivity to set the hybrid by.", "run_times": ["r²SCAN relaxation of a strained layer in the DFT code, 4 runs (20 atoms): 45 to 89 s each on 16 vCPUs (AMD EPYC, Intel Xeon).", "r²SCAN bands and permittivity of a strained layer in the DFT code, with no result: 19 s on 16 vCPUs (Intel Xeon).", "r²SCAN bands and permittivity of a strained layer in the DFT code (20 atoms): 138 s on 16 vCPUs (AMD EPYC).", "r²SCAN relaxation of the superlattice (120 atoms): 743 s on 16 vCPUs (Intel Xeon)."]}